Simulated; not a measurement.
{"formula": "Sc4P3Te", "space_group": "P6_3/mmc", "property": "orbital make-up of the electronic states", "method": {"name": "r²SCAN, with Löwdin's projections of the states", "program": "our DFT code", "known_error": "In our tests on 61 crystals, our DFT code and VASP agreed within 0.05 eV on a centre and 1 point on a share nine times in ten, but another choice of orbitals often changes a share by 10 to 60% of itself, and typically moves a centre by 0.1 eV, or by 0.3 for an early metal's d and 0.7 for a metal's p."}, "notes": ["Our DFT code projects the states on free atoms' orbitals, made orthogonal by Löwdin's method, and our own script averages over energy, so counts and shares are approximate.", "A shell's centre is the mean energy of the middle 80% of its filled states, over all its element's atoms, and its marks are the means around their 10% and 90% points. Its count includes its share of the bonds, so a formally empty shell has one too.", "Energies are from the Fermi level, and states are counted down to −17 eV. A shell may have gaps between its marks, so its centre is a mean and needn't be a level. Weight in a distant band can pull a mark far out, and the centre too.", "Densities of states are of both spins, and are converged to about 5%, except beside narrow peaks and in dips. Those at the Fermi level are averaged over about 0.1 eV, so beside a steep edge they take in its tail.", "The rest of the states lies in shells that aren't named, such as most elements' outer s, or in no orbital, as between the atoms. Most metals' empty p shells aren't projected on, so their neighbours' counts and shares take in part of that weight.", "The d shell of Sc is wide enough to take in part of the neighbours' states, so its weight in the filled states and at the Fermi level can be too high.", "These states are calculated without spin–orbit coupling, which would split Te 5p."], "structure": {"cell": {"a": 3.845, "c": 25.318}, "sites": [["Sc", "4e", 0, 0, 0.1721], ["Sc", "4f", "1/3", "2/3", 0.0574], ["P", "2a", 0, 0, 0], ["P", "4f", "1/3", "2/3", 0.6191], ["Te", "2c", "1/3", "2/3", 0.25]], "relaxed_in": "r²SCAN", "starting_structure": "a calculated one from the Alexandria database"}, "values": {"filled_shells": {"Sc 3d": {"electrons_per_atom": 1.8, "centre_eV": null, "lower_mark_eV": null, "upper_mark_eV": -0.9}, "P 3p": {"electrons_per_atom": 4.1, "centre_eV": -3.22, "lower_mark_eV": -4.8, "upper_mark_eV": -2.1}, "Te 5s": {"electrons_per_atom": 1.7, "centre_eV": -12.26, "lower_mark_eV": -13.0, "upper_mark_eV": -10.9}, "Te 5p": {"electrons_per_atom": 4.6, "centre_eV": -3.88, "lower_mark_eV": -5.5, "upper_mark_eV": -2.1}}, "states_at_the_fermi_level_per_eV_per_atom": 0.2, "mean_states_per_eV_per_atom_in_ranges_from_the_fermi_level": {"−1.5 to 0 eV": 0.13, "−0.3 to 0 eV": 0.17, "0 to 0.3 eV": 0.29, "0 to 1.5 eV": 0.58}, "shares_at_the_fermi_level_percent": {"Sc 3d": 87, "P 3p": 5, "Te 5p": 2, "the rest": 7}, "states_at_the_fermi_level_per_eV_per_atom_of_its_element": {"Sc 3d": 0.34, "P 3p": 0.025, "Te 5s": 0.002, "Te 5p": 0.024}}, "ground_state": {"method": "r²SCAN", "program": "our DFT code", "energy_above_hull_meV_per_atom": 1, "magnetic_order": "none"}, "notes_on_the_results": {"notes": ["Part of Sc 3d lies far down, among the s bands, which pull its lower mark down to −7.8 eV, and can pull its centre too, which comes out at −3.05 eV, so neither is given as a value.", "Within 1.5 eV of the Fermi level the density of states, per eV and atom and averaged over about 0.1 eV, is highest (1.19) at the upper end of that range. Within 1.5 eV of the Fermi level it is lowest (0.076) at −1.05 eV."]}, "run_times": {"this_property": ["Our DFT code, r²SCAN single point with density of states (16 atoms, 363 k-points, 1,200-point k-mesh for the density of states): 24 s on 16 vCPUs (AMD EPYC)."]}}